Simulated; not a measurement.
{"formula": "SnF4", "space_group": "I4_1/amd", "property": "relaxed structure and formation energy", "method": {"name": "r²SCAN", "program": "dft", "known_error": "On oxides and halides in our tests, it missed measured formation enthalpies by 0.07 eV per atom and volumes by 1% on average. Its competing phases and elements may have used any of our builds. Put on one zero, their energies agreed within 0.13 meV per atom in nine of ten, but about one magnetic run in fifty ended in another state."}, "notes": ["A learned potential took the relaxation's first steps, and DFT finished it. No distortion of lower symmetry was looked for, except any that an order of spins or orbitals brings, so the crystal may be unstable against one.", "The values with spin–orbit coupling rest on a further run, with no atom moved. All the others leave it out.", "The hull is built from a list of measured and predicted phases of these elements, in the same method. Most of those were relaxed by a learned potential and then loosely by DFT, which in a few left the potential's cell as it was.", "The formation energy is relative to grey Sn and F₂ molecules.", "The gap of a halide in r²SCAN is typically 25 to 35% too narrow, by our tests."], "structure": {"origin_choice": 2, "cell": {"a": 6.36, "c": 5.83}, "sites": [["Sn", "4a", 0, 0.75, 0.125], ["F", "16h", 0, 0.0574, 0.1915]], "relaxed_in": "r²SCAN", "before_relaxation": {"source": "a calculated one from the Open Quantum Materials Database", "space_group": "I4_1/amd", "origin_choice": 2, "cell": {"a": 6.32, "c": 5.632}, "sites": [["Sn", "4a", 0, 0.75, 0.125], ["F", "16h", 0, 0.0602, 0.2003]]}}, "values": {"formation_energy_eV_per_atom": -2.615, "energy_above_hull_meV_per_atom": 7, "cohesive_energy_eV_per_atom": 3.97, "band_gap_eV": 4.38, "gap_is_direct": true, "least_direct_gap_eV": 4.38, "density_g_per_cm3": 5.48, "volume_Å3_per_atom": 11.79, "magnetic_order": "none", "formation_energy_with_spin_orbit_eV_per_atom": -2.61, "band_gap_with_spin_orbit_eV": 4.39, "least_direct_gap_with_spin_orbit_eV": 4.39, "dimensions_of_bonding": 3, "is_polar": false, "nearest_neighbours_Å": {"Sn–F": 1.99}, "neighbours": {"Sn": "8 F (4 at 1.99 and 4 at 2.21 Å)", "F": "2 Sn at 1.99 and 2.21 Å (112° apart)"}, "shortest_distances_of_other_pairs_Å": {"Sn–Sn": 3.5}, "lowest_mixture_of_other_formulas": [{"formula": "SnF3", "space_group": "C2/c", "share_of_atoms": 0.8, "formation_energy_eV_per_atom": -2.605, "structure_is_by_analogy": true}, {"formula": "F2", "space_group": "C2/c", "share_of_atoms": 0.2, "formation_energy_eV_per_atom": -0.048, "structure_is_from": "the Materials Project"}], "energy_above_that_mixture_meV_per_atom": -522}, "measured": ["Measured on SnF4 (I4/mmm): cohesive energy 3.69 eV per atom (heats of formation).", "Measured on SnF4 (tetragonal, I4/mmm): density 4.78 g/cm³.", "Measured on SnF4 (I4/mmm): formation enthalpy -1188 kJ/mol (298.15 K).", "Measured on SnF4 (I4/mmm): formation enthalpy -1188 kJ/mol, or -2.463 eV/atom (298.15 K).", "Measured on SnF4 (I4/mmm): volume 13.01 Å³/atom (diffraction)."], "notes_on_the_results": {"notes": ["Through its 8 F, Sn shares edges with 4 Sn.", "The crystal lies 7 meV per atom above another structure of this formula, a measured one (COD 1528582) in space group I4/mmm. That structure has a formation energy of −2.623 eV per atom and 13.1 Å³ per atom, and is listed with 5 atoms in its primitive cell. On its own mesh of k-points, that structure's gap is 4.2 eV in r²SCAN.", "No moments survive from a start with parallel spins.", "The band gap is direct, at Γ."]}, "run_times": {"relaxation_and_ground_state": ["The learned potential PET-MAD, first guess at the structure, which DFT may not use (10 atoms): 12 s on 4 vCPUs (Intel Xeon).", "r²SCAN single point, 3 runs (10 atoms): from 3 s (45 k-points) to 8 s (72 k-points, spin-polarised) on 4 vCPUs (AMD EPYC), summing to 17 s.", "r²SCAN relaxation (10 atoms, 72 k-points, 4 steps): 7 s on 4 vCPUs (AMD EPYC).", "r²SCAN single point with band energies, 2 runs (10 atoms, 72 k-points): 4 s (bands at 3 k-points) and 6 s (bands at 59 k-points) on 4 vCPUs (AMD EPYC).", "r²SCAN+SOC single point with band energies (10 atoms, 45 k-points, bands at 9 k-points): 10 s on 4 vCPUs (AMD EPYC).", "Together these used 3.7 vCPU-minutes."]}}